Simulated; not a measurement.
{"formula": "Ba4Fe4O11", "space_group": "P1", "property": "magnetic ground state among collinear orders", "method": {"name": "r²SCAN+U (U = 2.5 eV on Fe)", "program": "dft", "known_error": "On oxides and halides with a U in our tests, it told rightly whether a magnet has a net moment or is an antiferromagnet in 158 of 184, missed measured ordered moments by 0.3 μB on average, and gave an order to 10 of 11 that really have none. Its competing phases and elements may have used any of our builds. Put on one zero, their energies agreed within 0.13 meV per atom in nine of ten, but about one magnetic run in fifty ended in another state."}, "notes": ["The moments are spins alone, and a site's is that within a sphere whose radius is about 0.4 of its atom's shortest bond.", "A label such as Fe1 counts that element's sites, in the structure's order.", "In our tests on oxides, the gap in r²SCAN with a U missed measured ones by 0.5 eV on average, and was about as often too wide as too narrow."], "caution": "Some of these results are doubtful; see the notes after them.", "values": {"magnetic_order": "ferrimagnetic", "kind_of_order_is_decided_in_this_method": false, "net_moment_μB_per_formula_unit": 0.0, "site_moments_μB": {"Fe1": 3.12, "Fe2": 3.08, "Fe3": -3.06, "Fe4": 3.21, "Fe5": -3.22, "Fe6": -3.73, "Fe7": -3.82, "Fe8": 3.81, "Fe9": 3.86, "Fe10": 3.68, "Fe11": -3.11, "Fe12": -3.82, "O2": -0.1, "O3": 0.17, "O4": 0.11, "O5": -0.11, "O6": 0.14, "O13": -0.11, "O15": 0.03, "O16": 0.06, "O18": -0.05, "O19": -0.06, "O20": -0.03, "O22": -0.09, "O23": 0.11, "O24": 0.07, "O26": -0.11, "O30": -0.03, "O31": 0.13, "O32": -0.13}, "list_of_orders": [{"order": "spins opposed in all of the Fe1–Fe12 pairs at 2.61 Å, all of the Fe4–Fe5 pairs at 2.68 Å, all of the Fe10–Fe11 pairs at 2.84 Å, none of the Fe4–Fe6 pairs at 3.77 Å, all of the Fe10–Fe7 pairs at 3.78 Å, all of the Fe3–Fe8 pairs at 3.83 Å, all of the Fe2–Fe7 pairs at 3.85 Å and all of the Fe5–Fe9 pairs at 3.89 Å", "energy_meV_per_magnetic_atom": -114}, {"order": "the ground state's order (spins opposed in all of the Fe1–Fe12 pairs at 2.61 Å, all of the Fe4–Fe5 pairs at 2.68 Å, all of the Fe10–Fe11 pairs at 2.84 Å, all of the Fe4–Fe6 pairs at 3.77 Å, all of the Fe10–Fe7 pairs at 3.78 Å, all of the Fe3–Fe8 pairs at 3.83 Å, all of the Fe2–Fe7 pairs at 3.85 Å and all of the Fe5–Fe9 pairs at 3.89 Å)", "energy_meV_per_magnetic_atom": -109}, {"order": "spins opposed in all of the Fe1–Fe12 pairs at 2.61 Å, all of the Fe4–Fe5 pairs at 2.68 Å, none of the Fe10–Fe11 pairs at 2.84 Å, none of the Fe4–Fe6 pairs at 3.77 Å, all of the Fe10–Fe7 pairs at 3.78 Å, all of the Fe3–Fe8 pairs at 3.83 Å, all of the Fe2–Fe7 pairs at 3.85 Å and all of the Fe5–Fe9 pairs at 3.89 Å", "energy_meV_per_magnetic_atom": -107}, {"order": "parallel spins", "energy_meV_per_magnetic_atom": 0}]}, "structure": {"cell": {"a": 5.695, "b": 5.731, "c": 28.098, "alpha": 90.6, "beta": 89.83, "gamma": 119.94}, "sites": [["Ba", "1a", 0, 0, 0], ["Ba", "1a", -0.0057, 0.011, 0.8437], ["Ba", "1a", -0.0079, 0.9995, 0.3362], ["Ba", "1a", -0.0067, -0.0023, 0.5063], ["Ba", "1a", 0.328, 0.6672, 0.2504], ["Ba", "1a", 0.3319, 0.684, 0.7582], ["Ba", "1a", 0.3263, 0.6684, 0.5887], ["Ba", "1a", 0.3393, 0.6768, 0.0926], ["Ba", "1a", 0.6451, 0.3242, 0.4218], ["Ba", "1a", 0.6542, 0.3277, 0.6758], ["Ba", "1a", 0.665, 0.3343, 0.173], ["Ba", "1a", 0.6603, 0.3378, 0.9214], ["Fe", "1a", 0.026, 0.0529, 0.1278], ["Fe", "1a", 0.2942, 0.6476, 0.4719], ["Fe", "1a", 0.297, 0.6509, 0.3727], ["Fe", "1a", 0.3249, 0.6519, 0.9713], ["Fe", "1a", 0.3241, 0.6817, 0.8752], ["Fe", "1a", 0.6476, 0.2942, 0.0418], ["Fe", "1a", 0.6588, 0.3214, 0.5511], ["Fe", "1a", 0.6679, 0.3411, 0.2926], ["Fe", "1a", 0.6612, 0.3487, 0.8004], ["Fe", "1a", 0.9765, 0.9718, 0.6221], ["Fe", "1a", 0.9832, 0.9864, 0.7231], ["Fe", "1a", 0.998, 1.0047, 0.2204], ["O", "1a", 0.0018, 0.5018, 0.8401], ["O", "1a", 0.1444, 0.8613, 0.1637], ["O", "1a", 0.1685, 0.3378, 0.1739], ["O", "1a", 0.1523, 0.8845, 0.6751], ["O", "1a", 0.1706, 0.3599, 0.9318], ["O", "1a", 0.1705, 0.8167, 0.917], ["O", "1a", 0.1936, 0.3862, 0.4224], ["O", "1a", 0.1943, 0.8124, 0.4239], ["O", "1a", 0.3173, 0.1697, 0.5877], ["O", "1a", 0.3161, 0.1844, 0.7526], ["O", "1a", 0.3223, 0.1585, 0.2595], ["O", "1a", 0.3283, 0.1679, 0.0875], ["O", "1a", 0.4929, 0.9881, 0.0027], ["O", "1a", 0.4837, 0.5107, 0.8416], ["O", "1a", 0.4825, 0.9746, 0.5038], ["O", "1a", 0.485, 0.5134, 0.5007], ["O", "1a", 0.4998, 0.0145, 0.8357], ["O", "1a", 0.4897, 0.5151, 0.3443], ["O", "1a", 0.4877, 0.9754, 0.3458], ["O", "1a", 0.5303, 0.5194, 0.0124], ["O", "1a", 0.6053, 0.8035, 0.9232], ["O", "1a", 0.7123, 0.8604, 0.1624], ["O", "1a", 0.7107, 0.8765, 0.6759], ["O", "1a", 0.8108, 0.6551, 0.587], ["O", "1a", 0.8133, 0.1561, 0.2557], ["O", "1a", 0.8233, 0.6666, 0.7596], ["O", "1a", 0.8205, 0.663, 0.2542], ["O", "1a", 0.8463, 0.1778, 0.0871], ["O", "1a", 0.8273, 0.1723, 0.592], ["O", "1a", 0.8501, 0.1873, 0.7514], ["O", "1a", 0.9678, 0.4804, 0.5067], ["O", "1a", 0.9685, 0.4879, 0.3385], ["O", "1a", 1.0138, 0.523, 0.0097]], "relaxed_in": "r²SCAN+U (U = 2.5 eV on Fe)", "starting_structure": "a calculated one from the Materials Project"}, "ground_state": {"method": "r²SCAN+U", "program": "dft", "energy_above_hull_meV_per_atom": 14}, "notes_on_the_results": {"notes": ["By their coarse meshes of k-points, the list's energies can be several meV off.", "The magnetic order is undecided, since the lowest states are too close to rank with confidence. One of them has a net moment of 3.3 μB per formula unit, and the values are for another. Its opposed Fe moments are equal, as in an antiferromagnet, and it counts as ferrimagnetic only because no symmetry relates their sites. Spins are opposed in all of the Fe1–Fe12 pairs at 2.62 Å and in all of the Fe4–Fe5 pairs at 2.71 Å. The pairs that O bridges at over 140° are Fe–O–Fe at 3.74 to 4.12 Å (163 to 178°), all opposed.", "This is the lowest state found from 69 collinear starts. The list's distances and energies, per Fe, are from rougher runs with fewer k-points, on one structure close to the final one. With the two compared states relaxed and with the full k-points, this state lies 93 meV per Fe below parallel spins. The order that is lowest in the list ends 0.4 meV per Fe above this one. The list leaves out further states, from −105 up.", "The electrons with a U may settle in several states, and this is the lowest that a search found in this cell."]}}